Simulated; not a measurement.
{"formula": "TaSeCl", "space_group": "P2_1/m", "property": "relaxed structure and formation energy", "method": {"name": "r²SCAN+rVV10", "program": "dft", "known_error": "On layered crystals in our tests, it missed measured formation enthalpies by 0.08 eV per atom and volumes by 1.9% on average. Its competing phases and elements may have used any of our builds. Put on one zero, their energies agreed within 0.13 meV per atom in nine of ten, but about one magnetic run in fifty ended in another state."}, "notes": ["A learned potential took the relaxation's first steps, and DFT finished it. No distortion of lower symmetry was looked for, except any that an order of spins or orbitals brings, so the crystal may be unstable against one.", "The values with spin–orbit coupling rest on a further run, with no atom moved. All the others leave it out.", "The hull is built from a list of measured and predicted phases of these elements, in the same method. Most of those were relaxed by a learned potential and then loosely by DFT, which in a few left the potential's cell as it was.", "In our tests the cohesive energies of 22 transition metals missed by 0.4 eV per atom on average, and a compound carries its elements' errors in proportion.", "The formation energy is relative to bcc Ta, trigonal Se and Cl₂ molecules.", "Our list of phases has no other structure of this formula, so none was compared."], "caution": "Some of these results are doubtful; see the notes after them.", "structure": {"cell": {"a": 6.072, "b": 3.303, "c": 7.302, "beta": 112.71}, "sites": [["Ta", "2e", 0.1846, 0.25, 0.4916], ["Se", "2e", 0.0516, 0.25, 0.7847], ["Cl", "2e", 0.4888, 0.25, 0.3037]], "relaxed_in": "r²SCAN+rVV10", "before_relaxation": {"source": "a calculated one from the Alexandria database", "space_group": "P2_1/m", "cell": {"a": 6.135, "b": 3.31, "c": 8.063, "beta": 110.83}, "sites": [["Ta", "2e", 0.1856, 0.25, 0.4925], ["Se", "2e", 0.0439, 0.25, 0.7571], ["Cl", "2e", 0.4951, 0.25, 0.3219]]}}, "values": {"formation_energy_eV_per_atom": -1.195, "energy_above_hull_meV_per_atom": 32, "cohesive_energy_eV_per_atom": 5.31, "band_gap_eV": 0.0, "states_at_fermi_level_per_eV_per_atom": 0.18, "unenhanced_sommerfeld_coefficient_mJ_per_K2_per_mol_of_atoms": 0.42, "density_g_per_cm3": 7.26, "volume_Å3_per_atom": 22.51, "magnetic_order": "none", "formation_energy_with_spin_orbit_eV_per_atom": -1.19, "band_gap_with_spin_orbit_eV": 0.0, "states_at_fermi_level_with_spin_orbit_per_eV_per_atom": 0.17, "dimensions_of_bonding": 2, "is_polar": false, "nearest_neighbours_Å": {"Ta–Se": 2.56, "Ta–Cl": 2.57}, "neighbours": {"Ta": "3 Se (1 at 2.56 and 2 at 2.57 Å), 3 Cl (2 at 2.57 and 1 at 2.69 Å) and 4 Ta (2 at 2.82 and 2 at 3.30 Å) [TaSe₃Cl₃ octahedron, angles 77 to 113°]", "Se": "3 Ta (1 at 2.56 and 2 at 2.57 Å)", "Cl": "3 Ta (2 at 2.57 and 1 at 2.69 Å)"}, "lowest_mixture_of_other_formulas": [{"formula": "Ta7Se12", "space_group": "C2/m", "share_of_atoms": 0.475, "formation_energy_eV_per_atom": -0.915, "structure_is_by_analogy": true}, {"formula": "Ta2Cl5", "space_group": "Ia-3d", "share_of_atoms": 0.467, "formation_energy_eV_per_atom": -1.591, "structure_is_from": "the Materials Project"}, {"formula": "Ta3Se4", "space_group": "P6_3/m", "share_of_atoms": 0.058, "formation_energy_eV_per_atom": -0.842, "structure_is_by_analogy": true}], "energy_above_that_mixture_meV_per_atom": 32}, "notes_on_the_results": {"notes": ["The states at the Fermi level are averaged over about 0.1 eV. Its bands overlap so little that this average may be what gives it most of them, so they and the Sommerfeld coefficient are only rough.", "Through its 3 Se and 3 Cl, Ta shares edges with 6 Ta.", "The strongest bonds, judged by their lengths, form layers, and the shortest contact between those is Se–Cl at 3.69 Å.", "No lower state came from starting with parallel or opposed spins.", "It has no gap, as the valence and conduction bands overlap, by at least 0.11 eV.", "With spin–orbit coupling it has no gap, as the valence and conduction bands overlap by at least 0.10 eV. Without it there is none, as they overlap by at least 0.11 eV. The two overlaps come from different k-points, so a change in them needn't all be the coupling's.", "Its bands, in r²SCAN+rVV10, touch or overlap only slightly, and that functional can close a real gap."]}, "run_times": {"relaxation_and_ground_state": ["The learned potential PET-MAD, first guess at the structure, which DFT may not use (6 atoms): 10 s on 4 vCPUs (Intel Xeon).", "r²SCAN+rVV10 single point, 8 runs (6 atoms): from 9 s (60 k-points, spin-polarised) to 30 s (240 k-points, spin-polarised, light settings) on 4 vCPUs, summing to 2.0 min.", "r²SCAN+rVV10 single point, 4 runs (12 atoms, spin-polarised, light settings): from 6 s (140 k-points) to 12 s (120 k-points) on 16 vCPUs, summing to 33 s.", "r²SCAN+rVV10 relaxation, 4 runs (6 atoms): from 12 s (672 k-points, 8 steps) to 33 s (240 k-points, spin-polarised, 11 steps) on 16 vCPUs, summing to 93 s.", "r²SCAN+rVV10 single point with band energies, 2 runs (6 atoms, 324 k-points): 11 s (bands at 437 k-points) and 18 s (bands at 1,557 k-points) on 16 vCPUs (Intel Xeon).", "r²SCAN+rVV10 single point with band energies, 2 runs (6 atoms, 324 k-points): 17 s (bands at 15 k-points) and 18 s (bands at 23 k-points) on 4 vCPUs (Intel Xeon).", "r²SCAN+rVV10 single point with density of states (6 atoms, 144 k-points, 1,152-point k-mesh for the density of states): 7 s on 16 vCPUs (Intel Xeon).", "r²SCAN+rVV10+SOC single point with density of states (6 atoms, 144 k-points, 1,152-point k-mesh for the density of states): 36 s on 16 vCPUs (Intel Xeon).", "r²SCAN+rVV10+SOC single point with band energies (6 atoms, 144 k-points, bands at 15 k-points): 8 s on 16 vCPUs (Intel Xeon).", "Together these used 66 vCPU-minutes."]}}